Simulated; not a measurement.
{"material": "AlN with Mg on 8.33% of the cation sites and Hf on 8.33% of the cation sites, as a (0001) film at -3% biaxial strain", "series": ["AlN with 4 Mg on cation sites and 4 X on cation sites, in a cell of 48 formula units, as a film at -3% strain: the element X changes", "AlN with 4 Mg on cation sites and 4 Hf on cation sites, in a cell of 48 formula units, as a film: the strain changes", "AlN with 4 X on cation sites and 4 Hf on cation sites, in a cell of 48 formula units, as a film at -3% strain: the element X changes", "AlN with n Mg on cation sites and n Hf on cation sites, in a cell of 48 formula units, as a film at -3% strain: the number n changes"], "method": "Plane-wave PAW DFT in our DFT code, with static nuclei, in a neutral periodic cell of 48 formula units, Al40Mg4Hf4N48. Structures were searched with the learned potential PET-MAD, which also proposed the steps, and relaxed on r²SCAN+rVV10's forces at the k-point (¼, ¼, ¼). Values in r²SCAN, PBEsol and LDA are each relaxed again in that functional, on its own lattice, and HSE06's are single points on the r²SCAN+rVV10 structures. Energies, gaps and charges are taken on four k-points that include Γ, after a search for lower electronic states, which also tries spin in the main method, and in the others if the gap is narrow. A gap is between the last filled and the first empty level there, a defect's included. The smooth cutoff is centred at 570 eV, or 510 eV in HSE06. The film is a bulk cell with no surfaces, whose plane is held at this strain from the same composition's stress-free wurtzite phase (positive is tensile). Its height is free. The cations are in one fixed quasi-random arrangement. Coordinations are Hoppe's effective ones, with their weighted bond lengths. The dopants' and vacancies' sites aren't searched again in the reversed state, so it can differ in energy. Uniform reversal is a climbing elastic band on which the columns of atoms along c are held in step. The atoms are otherwise free. A barrier is its top over the starting state. That top wasn't tested for a second unstable direction, so a lower way may lie beside it. The polarisation is half the charge that a reversal moves along c, by Berry phases. Those phases, and the images' and the reversed state's energies, are at (¼, ¼, ¼). The steepest slope is the field along c at which the band's own path would run downhill throughout. Nothing is relaxed in a field, so it only estimates the intrinsic coercive field. Real films switch by nuclei and moving walls, at lower fields. The free path holds no atoms, and its barrier depends on the cell's size. It was searched with PET-MAD, on which its way between the saddles rests. The other methods have only the saddle that is highest in the main one.", "known_errors": ["The checks against measurements give mean differences, for r²SCAN+rVV10 unless another method is named. Our marks were set beforehand. A value's is in brackets, and changes between compositions or stresses have to be within 50% of their size, with 80% going the right way.", "The polarisation, against the remanent one of AlScN, AlBN, AlYN, AlGdN, GaScN and ZnMgO films: 7% off on 15 values (mark 10%); the changes are 37% off; 6 of 6 go the right way. This met our marks.", "The steepest slope of a uniform reversal's energy against its polarisation, in stress-free cells, against alloy films' coercive fields: 4.0 times as large on 9 values (mark 50%). This missed our marks. In clamped AlScN it's 6 times. Films switch by nuclei and moving walls.", "That slope's relative changes, against those of coercive fields: the changes are 39% off; 12 of 14 go the right way. This met our marks.", "Barriers have no measured values. Other dopants weren't checked, nor the effects of vacancies.", "VASP's r²SCAN+rVV10 differs by 1% on 6 barriers (of 228 meV per formula unit on average).", "In undoped crystals, on 24 barriers (of 409 meV per formula unit on average), the differences from the RPA are 3% for r²SCAN+rVV10, 4% for r²SCAN, 8% for PBEsol, 4% for LDA and 2% for HSE06.", "The free path is searched twice, the second time harder, and the lower sound one is kept. ", "Our DFT code warns that the Berry phases' mesh is coarse, but 2×2×4 k-points changed 7 polarisations by 0.2% at most.", "Another quasi-random arrangement of the dopants changed 12 uniform barriers by 4% on average, and 19 meV per formula unit at most."], "starting_state": {"r²SCAN+rVV10": {"a_A": 3.076, "c_A": 5.105, "c_over_a": 1.66, "mean_u": 0.3763, "least_and_most_buckling_of_a_column_A": [0.43, 0.7], "volume_per_cation_site_A3": 20.92, "by_element": {"Al": {"coordination": 4.0, "bond_A": 1.869, "bader_charge_e": 2.5}, "Mg": {"coordination": 4.0, "bond_A": 2.017, "bader_charge_e": 1.69}, "Hf": {"coordination": 4.0, "bond_A": 2.013, "bader_charge_e": 2.3}, "N": {"coordination": 3.9, "bond_A": 1.887, "bader_charge_e": -2.42}}, "mean_stress_in_the_plane_GPa": -13.8}, "gap_eV": {"r²SCAN+rVV10": 3.16, "HSE06": 3.95}}, "uniform_reversal": {"by the layered hexagonal structure": {"motion": "Each buckled layer flattens, and buckles the other way.", "barrier_meV_per_formula_unit": {"r²SCAN+rVV10": 562.4, "r²SCAN": 561.9, "PBEsol": 525.3, "LDA": 539.7, "HSE06": 557.1}, "polarisation_uC_per_cm2": {"r²SCAN+rVV10": 140.8, "r²SCAN": 140.4, "PBEsol": 140.1, "LDA": 142.4}, "steepest_slope_as_a_field_there_and_back_MV_per_cm": {"r²SCAN+rVV10": [44.5, 43.6], "r²SCAN": [44.6, 43.7], "PBEsol": [41.3, 40.5], "LDA": [42.7, 42.0]}, "reversed_state's_energy_meV_per_formula_unit": {"r²SCAN+rVV10": 6.8, "r²SCAN": 6.7, "PBEsol": 6.6, "LDA": 6.7}, "r²SCAN+rVV10": {"anions'_mean_travel_against_the_cations_A": 1.265, "effective_charge_of_an_anion_over_that_travel_e": -2.91, "images": {"charge_switched_uC_per_cm2": [0.0, 6.9, 21.6, 45.7, 75.3, 107.3, 140.1, 174.3, 207.1, 236.7, 260.1, 274.3, 281.7], "energy_meV_per_formula_unit": [0.0, 22.4, 97.3, 232.6, 393.4, 517.6, 562.5, 514.1, 384.6, 224.6, 97.9, 28.3, 6.8], "largest_force_left_eV_per_A": 0.04}}, "top": {"r²SCAN+rVV10": {"a_A": 3.076, "c_A": 4.684, "c_over_a": 1.523, "mean_u": 0.4995, "least_and_most_buckling_of_a_column_A": [-0.01, 0.01], "volume_per_cation_site_A3": 19.19, "by_element": {"Al": {"coordination": 3.2, "bond_A": 1.77, "bader_charge_e": 2.52}, "Mg": {"coordination": 3.5, "bond_A": 1.912, "bader_charge_e": 1.69}, "Hf": {"coordination": 3.8, "bond_A": 1.964, "bader_charge_e": 2.31}, "N": {"coordination": 3.2, "bond_A": 1.79, "bader_charge_e": -2.43}}, "mean_stress_in_the_plane_GPa": -50.9}, "gap_eV": {"r²SCAN+rVV10": 2.5, "HSE06": 3.23}}}}, "lowest_free_path_found": {"search": "PET-MAD relaxed 10 paths, towards 1 reversed state. The one that was kept, by its r²SCAN+rVV10 top, began as the route by the layered hexagonal structure, taken by single columns. It has 18 high summits in PET-MAD, of which r²SCAN+rVV10 refined 1.", "barrier_meV_per_formula_unit": {"r²SCAN+rVV10": 93.7, "r²SCAN": 89.1, "PBEsol": 92.1, "LDA": 96.0, "HSE06": 89.6}, "r²SCAN+rVV10": {"barrier_eV_per_cell": 4.5, "barrier_over_the_lowest_uniform_one": 0.17, "columns_at_the_top": {"under a fifth of the way": 10, "on their way": 1, "over four fifths of the way": 13}}, "top": {"r²SCAN+rVV10": {"a_A": 3.076, "c_A": 5.221, "c_over_a": 1.697, "mean_u": 0.5177, "least_and_most_buckling_of_a_column_A": [-0.74, 0.73], "volume_per_cation_site_A3": 21.39, "by_element": {"Al": {"coordination": 3.9, "bond_A": 1.861, "bader_charge_e": 2.5}, "Mg": {"coordination": 3.8, "bond_A": 2.01, "bader_charge_e": 1.69}, "Hf": {"coordination": 4.0, "bond_A": 2.014, "bader_charge_e": 2.31}, "N": {"coordination": 3.8, "bond_A": 1.879, "bader_charge_e": -2.42}}, "mean_stress_in_the_plane_GPa": -14.0}, "gap_eV": {"r²SCAN+rVV10": 2.69, "HSE06": 3.44}}}, "changes": {"from": "AlN with Mg on 8.33% of the cation sites and Hf on 8.33% of the cation sites, as a (0001) film at 0% biaxial strain", "the barrier to uniform reversal by the layered hexagonal structure, in meV per formula unit": {"r²SCAN+rVV10": 239.0, "r²SCAN": 232.6, "PBEsol": 236.0, "LDA": 247.0, "HSE06": 234.7, "methods_agree_on_the_sign": "yes"}, "the barrier on the lowest free path found, in meV per formula unit": {"r²SCAN+rVV10": 12.4, "r²SCAN": 10.9, "PBEsol": 13.3, "LDA": 14.1, "HSE06": 11.6, "methods_agree_on_the_sign": "yes"}, "the polarisation that reverses by the layered hexagonal structure, in μC/cm²": {"r²SCAN+rVV10": 16.5, "r²SCAN": 16.1, "PBEsol": 17.0, "LDA": 17.6, "methods_agree_on_the_sign": "yes"}}, "r²SCAN+rVV10_structure_at_the_top_by_the_layered_hexagonal_structure": {"cell_A": [[9.228, 0.0, 0.0], [0.0, 10.655, 0.0], [0.0, 0.0, 9.367]], "fractional_positions": {"Al": "0.0070 0.9998 0.9714; 0.1680 0.2432 0.9655; 0.0006 0.1627 0.2156; 0.1676 0.4099 0.1981; 0.9901 0.9991 0.4679; 0.1575 0.2467 0.4728; 0.9982 0.1638 0.7233; 0.1633 0.4093 0.7344; 0.0026 0.5017 0.9542; 0.1685 0.7585 0.9391; 0.0052 0.6736 0.2085; 0.1661 0.9251 0.2480; 0.9974 0.5031 0.4860; 0.1624 0.7521 0.4963; 0.0003 0.6674 0.7281; 0.1643 0.9248 0.6944; 0.3296 0.0019 0.9691; 0.4951 0.2461 0.9456; 0.3324 0.1718 0.2415; 0.4980 0.4008 0.2009; 0.5103 0.2443 0.4923; 0.3302 0.1653 0.7000; 0.3342 0.4966 0.9514; 0.4975 0.7521 0.9394; 0.4964 0.9326 0.2236; 0.5016 0.7549 0.4995; 0.5000 0.9247 0.7162; 0.8353 0.2519 0.9569; 0.6635 0.1615 0.1920; 0.6722 0.9989 0.4704; 0.8300 0.2460 0.4829; 0.6693 0.1606 0.7426; 0.8374 0.4150 0.7203; 0.6674 0.5009 0.9447; 0.8358 0.7482 0.9555; 0.8363 0.9214 0.1926; 0.6713 0.5003 0.4975; 0.8362 0.7533 0.4861; 0.6709 0.6712 0.7196; 0.8352 0.9192 0.7448", "Mg": "0.3361 0.0038 0.4705; 0.5044 0.4119 0.7318; 0.3316 0.6668 0.7211; 0.6622 0.9965 0.9682", "Hf": "0.3257 0.6662 0.2089; 0.3340 0.4901 0.4831; 0.8381 0.4150 0.2241; 0.6645 0.6737 0.2245", "N": "0.0002 0.0010 0.2186; 0.1620 0.2477 0.2166; 0.9946 0.1642 0.4729; 0.1467 0.4092 0.4660; 0.9975 0.0008 0.7201; 0.1629 0.2463 0.7208; 0.9984 0.1667 0.9655; 0.1670 0.4130 0.9661; 0.0190 0.5113 0.2117; 0.1563 0.7646 0.2193; 0.9984 0.6658 0.4794; 0.1556 0.9162 0.4718; 0.0009 0.4991 0.7278; 0.1591 0.7584 0.7154; 0.0053 0.6673 0.9563; 0.1681 0.9181 0.9703; 0.3286 0.0080 0.2254; 0.5014 0.2407 0.2165; 0.3326 0.1842 0.4731; 0.5209 0.4078 0.4667; 0.3305 0.0012 0.7144; 0.5017 0.2369 0.7209; 0.3325 0.1666 0.9681; 0.5013 0.4157 0.9652; 0.3350 0.4809 0.2244; 0.4924 0.7702 0.2194; 0.3333 0.6758 0.4617; 0.5105 0.9152 0.4755; 0.3243 0.4921 0.7092; 0.5081 0.7543 0.7185; 0.3309 0.6632 0.9712; 0.4863 0.9120 0.9635; 0.6696 0.9983 0.2151; 0.8321 0.2364 0.2152; 0.6709 0.1625 0.4698; 0.8350 0.4157 0.4677; 0.6713 0.9979 0.7222; 0.8330 0.2513 0.7245; 0.6678 0.1756 0.9638; 0.8353 0.4199 0.9761; 0.6515 0.4935 0.2172; 0.8468 0.7573 0.2146; 0.6681 0.6661 0.4691; 0.8321 0.9131 0.4676; 0.6792 0.5063 0.7242; 0.8350 0.7518 0.7267; 0.6647 0.6674 0.9740; 0.8441 0.9124 0.9691"}}, "run_times": ["one route's r²SCAN+rVV10 relaxations and elastic bands in our DFT code, with starts and steps from PET-MAD (96 atoms): 543 s on 8 vCPUs (AMD EPYC 9755).", "a search for paths with PET-MAD, and its r²SCAN+rVV10 saddles in our DFT code, 2 runs (96 atoms): 2,576 to 5,001 s each on 16 vCPUs (Intel Xeon 6975P-C).", "r²SCAN+rVV10 single points in our DFT code, with a search for lower electronic states and Bader charges (96 atoms): 406 s on 8 vCPUs (AMD EPYC 9755).", "the phases, bands and saddle relaxed again in r²SCAN, in our DFT code, with steps from PET-MAD (96 atoms): 484 s on 8 vCPUs (AMD EPYC 9755).", "r²SCAN single points in our DFT code, with a search for lower electronic states (96 atoms): 238 s on 8 vCPUs (AMD EPYC 9755).", "the phases, bands and saddle relaxed again in PBEsol, in our DFT code, with steps from PET-MAD (96 atoms): 428 s on 8 vCPUs (AMD EPYC 9755).", "PBEsol single points in our DFT code, with a search for lower electronic states (96 atoms): 62 s on 8 vCPUs (AMD EPYC 9755).", "the phases, bands and saddle relaxed again in LDA, in our DFT code, with steps from PET-MAD (96 atoms): 350 s on 8 vCPUs (AMD EPYC 9755).", "LDA single points in our DFT code, with a search for lower electronic states (96 atoms): 42 s on 8 vCPUs (AMD EPYC 9755).", "HSE06 single points in our DFT code, with a search for lower electronic states (96 atoms): 26 s on one H100.", "r²SCAN+rVV10 single points in our DFT code, with a search for lower electronic states and Berry phases (96 atoms): 490 s on 8 vCPUs (AMD EPYC 9755).", "r²SCAN single points in our DFT code, with a search for lower electronic states and Berry phases (96 atoms): 447 s on 8 vCPUs (AMD EPYC 9755).", "PBEsol single points in our DFT code, with a search for lower electronic states and Berry phases (96 atoms): 123 s on 8 vCPUs (AMD EPYC 9755).", "LDA single points in our DFT code, with a search for lower electronic states and Berry phases (96 atoms): 89 s on 8 vCPUs (AMD EPYC 9755)."]}